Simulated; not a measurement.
{"formula": "InSe", "space_group": "R3m", "property": "relaxed structure and ground state", "method": {"name": "LAK", "program": "VASP 6.6.1", "in_general": "The crystal is relaxed with density functional theory in VASP, a plane-wave PAW code, using LAK, a meta-GGA functional, with spin. DFT starts from a learned potential's guess (PET-MAD or PET-OMat) where that lies near the starting structure, and from the starting structure too where the guess goes far. A few collinear magnetic orders are tried wherever a moment survives, and the relaxation keeps the starting symmetry unless such an order lowers it. All this is at 0 K, for perfectly ordered crystals, without zero-point energy, spin–orbit coupling, a Hubbard U or long-range dispersion forces. VASP gives the energies, forces and stresses, and our own optimiser moves the atoms and the cell, with the stress corrected for the finite cutoff."}, "structure": {"cell": {"a": 4.139, "c": 25.885}, "sites": [["In", "3a", 0, 0, 0], ["In", "3a", 0, 0, 0.1109], ["Se", "3a", 0, 0, 0.2856], ["Se", "3a", 0, 0, 0.4919]], "relaxed_in": "LAK", "starting_structure": "a calculated one from the Materials Project", "before_relaxation": {"space_group": "R3m", "cell": {"a": 4.047, "c": 25.826}, "sites": [["In", "3a", 0, 0, 0], ["In", "3a", 0, 0, 0.1085], ["Se", "3a", 0, 0, 0.2845], ["Se", "3a", 0, 0, 0.4906]]}}, "values": {"volume_Å3_per_atom": 32.01, "density_g_per_cm3": 5.03, "formation_energy_eV_per_atom": -0.738, "band_gap_eV": 0.75, "least_direct_gap_eV": 0.75, "magnetic_order": "none"}, "notes_on_the_results": {"notes": ["Relaxed InSe: space group R3m, 4 atoms in the primitive cell, 32.01 Å³ per atom, 5.03 g/cm³", "Neighbours: In1 has 3 Se at 2.69 Å and 1 In at 2.87 Å [InSe₃, with angles of 101°]. In2 has 3 Se at 2.69 Å and 1 In at 2.87 Å [InSe₃, with angles of 101°]. Se1 has 3 In at 2.69 Å. Se2 has 3 In at 2.69 Å.", "The strongest bonds, judged by their lengths, form layers, and the shortest contact between those is Se–Se at 4.06 Å.", "Formation energy: −0.738 eV per atom, from tetragonal In (space group I4/mmm) and trigonal Se (space group P3_121).", "Magnetism: no moments survive from a start with parallel spins.", "Band gap (LAK): 0.75 eV, direct, at the zone-boundary point k = (0, 0, 1.5). Here k is in the reciprocal axes of the conventional cell."]}, "run_times": {"this_calculation": ["VASP, LAK single point (4 atoms, 49 k-points, spin-polarised, light settings): 51 s on 4 vCPUs (AMD EPYC).", "The learned potential PET-OMat, finite-difference Hessian to precondition DFT's relaxation, 2 runs (4 atoms): 10 to 13 s each on 4 vCPUs (Intel Xeon).", "VASP, LAK relaxation, 2 runs (4 atoms): 2.5 min (49 k-points, 5 steps) and 2.8 min (196 k-points, 3 steps) on 4 vCPUs (Intel Xeon).", "VASP, LAK single point with band energies (4 atoms, 196 k-points, bands at 166 k-points): 5.1 min on 4 vCPUs (Intel Xeon).", "Together these used 46 vCPU-minutes."]}}